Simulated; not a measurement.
{"step": "CH3NCH2* → CH3NCH* + H*", "face": "Al₃Ta(110)", "about": "Part of a network of reactions for the thermal atomic layer deposition of Al3Ta on itself. The slab was cut from the crystal at rev-vdW-DF2's lattice (a = 3.846, c = 8.550 Å), and is 8.1 Å thick, with its lowest 57% of atoms held and Al outermost. In rev-vdW-DF2 it had the lowest surface energy of 23 endings of 9 low-index faces that aren't polar, each in its smallest cell, at chemical potentials midway between those of the film's equilibria with its two neighbouring solids. In rev-vdW-DF2's tests of this slab with Cl, CO and an adatom, a finer k-mesh than the energies' moved an energy of adsorption by up to 0.01 eV (0.7%), a wider cell (where the site was the same) by 0.01 eV (0.6%), and more held layers by 0.04 eV (2.3%), where the percentages are of those energies' mean size.", "method": "Plane-wave PAW DFT in our DFT code. rev-vdW-DF2 made the structures and vibrations, from starts that learned potentials proposed, and r²SCAN+rVV10, optB88-vdW and RPBE are single points on those structures. optB88-vdW is close kin to rev-vdW-DF2, so their agreement shows little, and RPBE has no dispersion, so it binds large fragments too weakly. A star marks what is adsorbed. Each fragment is alone in its cell on a clean face, where a film that grows is crowded and rough. Energies are electronic, with no zero-point energy unless they say so. The slab is Al66Ta18, with its lowest 48 atoms held, in a cell of 1.40 nm² by 25 Å, with a dipole correction. Its k-mesh is 2×2 shifted for structures and 3×3 for energies, which are extrapolated from a Gaussian smearing of 0.2 eV. Each energy had a search for lower electronic states. rev-vdW-DF2's also tested for a magnet, and the other methods have spin only where it found one. Wavenumbers are with the slab held still, so by the reduced mass the stretch of a bond to one of its atoms is too low, by up to about half where that atom is much the lighter. Reactants and products are each at their lowest found, and apart, from runs that aren't among those timed here. Free molecules and solids were relaxed in rev-vdW-DF2 too, in cells and meshes of their own, and each method has one cutoff for them and the slab. Atoms count as bonded within 1.22 times the sum of their covalent radii plus 0.1 Å, and hollows of different stacking aren't told apart.", "search": "The learned potential PET-MAD began 18 scans and 40 guesses with the bonds half made, and refined the lowest, which it also tried at 24 other places. Another learned potential climbed from 32 copies of the lowest tops. DFT tried 3 of the lowest paths, and a lower one may exist. Moves between sites and conformers are taken to be faster than the step. One calculator jumped between all these structures, which is the likely cause of any warning on its trajectory's energy.", "known_errors": ["Against 15 barriers of small molecules on Ru, Rh, Ir and NiAl, derived from measurements (three are those of functionals that match molecular beams, one of them RPBE), the mean absolute error was 0.41 eV (46% of the mean size) in rev-vdW-DF2, 0.50 (55%) in r²SCAN+rVV10, 0.35 (39%) in optB88-vdW and 0.16 (18%) in RPBE. On average rev-vdW-DF2 put the 7 from the gas 0.56 eV (77%) too low, the 5 splittings on the surface 0.29 eV (31%) too low and the 3 recombinations 0.28 eV (22%) too high. In rev-vdW-DF2, 29 differences between them of over 0.2 eV (0.87 on average) were 58% off, and 86% had the right sign. So rev-vdW-DF2 missed our pass mark (0.2 eV and 25%, with differences under 50% off and 85% right in sign). RPBE met it. Trends between faces are barely tested. No measured case had a halogen, a precursor or a large ligand, or was on Mo or a silicide.", "A random 162 steps were searched again on PET-MAD alone, about three times as hard and from another seed. In rev-vdW-DF2 its top was over 0.1 eV lower (about 14% of a typical barrier) in 24, and that much higher in 11. Only 10 of the lower ones were converged saddles that lead to the products, and those were at most 0.5 eV lower.", "As a test of the program alone, VASP made r²SCAN+rVV10 single points on the same structures for 1099 steps of smaller fragments without spin. Its barriers differed from our DFT code's by a mean 0.004 eV (0.6% of their mean size), and by at most 0.03."], "outcome": "The top is a saddle that was converged on DFT's forces, with a negative curvature along its mode. DFT relaxations from its two sides gave the structures before and after it. Those could stop at 0.05 eV/Å, so either may be a shelf and no true minimum.", "top_above_the_reactants_eV": {"rev-vdW-DF2": 1.06, "r²SCAN+rVV10": 1.1, "optB88-vdW": 1.05, "RPBE": 0.97, "range": "0.13 eV, 12% of their mean size (0.05 eV without RPBE)"}, "top_above_the_free_molecule_eV": {"rev-vdW-DF2": -0.52, "r²SCAN+rVV10": -0.55, "optB88-vdW": -0.55, "RPBE": 0.3, "range": "0.85 eV, 177% of their mean size (0.03 eV without RPBE)", "signs": "differ, but only by RPBE's"}, "reaction_energy_eV": {"rev-vdW-DF2": 0.6, "r²SCAN+rVV10": 0.64, "optB88-vdW": 0.53, "RPBE": 0.31, "range": "0.33 eV, 63% of their mean size (0.11 eV without RPBE)", "signs": "agree"}, "rates": {"about": "By transition-state theory, at kT/h over the highest in free energy of the top and the two sides, with no tunnelling, diffusion or count of equivalent paths. Where two fragments meet, a constant is per site, and is to be multiplied by both coverages. The adsorbate's atoms vibrate harmonically on a rigid slab, with imaginary modes and those under 50 cm⁻¹ raised to that, which understates the entropy of what is loosely bound.", "°C": [200, 300, 400], "forward": {"rev-vdW-DF2_zero_point_change_to_the_top_eV": -0.17, "rev-vdW-DF2_prefactor_over_the_top_at_300_°C_per_s": "1.3e+13", "log10_rate_constant_per_s": {"rev-vdW-DF2": [3.5, 5.3, 6.5], "r²SCAN+rVV10": [3.1, 4.9, 6.2], "optB88-vdW": [3.6, 5.3, 6.6], "RPBE": [4.5, 6.1, 7.2], "range": [1.4, 1.2, 1.0], "range_without_RPBE": [0.5, 0.4, 0.4]}}, "backward": {"rev-vdW-DF2_zero_point_change_to_the_top_eV": -0.03, "rev-vdW-DF2_prefactor_over_the_top_at_300_°C_per_s": "2.5e+12", "log10_rate_constant_per_s": {"rev-vdW-DF2": [7.8, 8.6, 9.2], "r²SCAN+rVV10": [7.7, 8.5, 9.1], "optB88-vdW": [7.1, 8.1, 8.7], "RPBE": [5.7, 6.9, 7.7], "range": [2.1, 1.7, 1.5], "range_without_RPBE": [0.7, 0.5, 0.5]}}, "from_the_gas": {"about": "Of an ideal gas that is trapped at every collision, and then either leaves or takes this step, on 15 sites a nm².", "collisions_per_site_and_s_at_10_Pa": [12000.0, 11000.0, 10000.0], "log10_chance_per_collision": {"rev-vdW-DF2": [0.0, -0.1, -0.3], "r²SCAN+rVV10": [0.0, 0.0, -0.2], "optB88-vdW": [0.0, 0.0, -0.2], "RPBE": [-7.1, -6.6, -6.2], "range": [7.1, 6.6, 6.0], "range_without_RPBE": [0.0, 0.1, 0.1]}}}, "in_rev-vdW-DF2": {"apart": {"CH3NCH2*": "C to 1 Ta; N to 2 Al", "CH3NCH*": "C to 1 Al; N to 1 Al", "H*": "H to 2 Al"}, "along_the_path": {"before": {"eV_against_the_top_on_the_structures_mesh": -1.06, "parting_C1–H3_Å": 1.11, "bonded": "C to 1 Ta; N to 2 Al"}, "top": {"eV_against_the_top_on_the_structures_mesh": 0.0, "parting_C1–H3_Å": 1.45, "bonded": "C to 2 Al; H to 1 Ta; N to 1 Al"}, "after": {"eV_against_the_top_on_the_structures_mesh": -0.78, "parting_C1–H3_Å": 2.43, "bonded": "C to 1 Al; H to 1 Al and 1 Ta; N to 1 Al"}}, "at_the_top": {"bonds_to_the_slab_Å": {"C1–Al(s)": [1.99, 2.52], "H3–Ta(s)": [1.94], "N4–Al(s)": [1.89]}, "own_bonds_Å": {"C1–H2": 1.11, "C1–N4": 1.37, "N4–C5": 1.46, "C5–H6": 1.1, "C5–H7": 1.11, "C5–H8": 1.1}, "bader_charge_e": -1.45, "bader_charges_e": {"C1": -0.2, "H2": 0.02, "H3": -0.25, "N4": -1.35, "C5": 0.33, "H6": 0.0, "H7": -0.01, "H8": 0.0}, "work_function_eV": {"clean": 4.01, "with_it": 3.89}, "d_band_centre_of_the_bonded_atoms_when_clean_eV": 0.47, "largest_move_of_a_slab_atom_Å": 0.31, "wavenumbers_cm-1": "354i 80 164 171 236 271 415 440 622 744 849 971 1077 1101 1187 1238 1388 1418 1429 1448 2845 2878 2941 2994", "structure_Å": "C1 0.00 0.00 1.55; H2 0.49 0.63 2.32; H3 -0.24 1.14 0.69; N4 -1.22 -0.52 1.89; C5 -2.00 0.17 2.90; H6 -1.40 0.32 3.82; H7 -2.33 1.17 2.55; H8 -2.89 -0.41 3.16; Al(s) 1.10 -0.79 0.09; Al(s) -1.91 -0.90 0.17; Ta(s) -0.36 1.46 -1.22"}}, "notes": ["No barrier was sought between the gas and its adsorbed state."], "notes_on_the_results": {"doubts": ["The minimum just after the top lies 0.36 eV below the products apart, so the way back from there is that much higher."]}, "run_times": ["a search for a fragment's poses with the learned potential PET-MAD (92 atoms): 472 s on 16 vCPUs (AMD EPYC).", "a search for a step's saddles with the learned potential PET-MAD (92 atoms): 673 s on 16 vCPUs (AMD EPYC).", "rev-vdW-DF2 search for a saddle and its ends in our DFT code, with the learned potential PET-MAD choosing the steps, 2 runs (92 atoms): 495 to 652 s each on 16 vCPUs (AMD EPYC).", "rev-vdW-DF2 relaxation of a slab in our DFT code (84 atoms): 35 s on 16 vCPUs (AMD EPYC).", "rev-vdW-DF2 single point on a slab in our DFT code, with a search for lower electronic states, 3 runs (84 to 92 atoms): 18 to 240 s each on 16 vCPUs (AMD EPYC).", "r²SCAN+rVV10 single point on a slab in our DFT code, with a search for lower electronic states, 2 runs (84 to 92 atoms): 126 to 138 s each on 16 vCPUs (AMD EPYC).", "optB88-vdW single point on a slab in our DFT code, with a search for lower electronic states, 2 runs (84 to 92 atoms): 29 to 47 s each on 16 vCPUs (AMD EPYC).", "RPBE single point on a slab in our DFT code, with a search for lower electronic states, 2 runs (84 to 92 atoms): 28 to 40 s each on 16 vCPUs (AMD EPYC).", "searches for saddles and their ends with a learned potential, and not DFT (92 atoms): 6 s on one shared H100.", "rev-vdW-DF2 force constants of an adsorbate by finite differences in our DFT code, 2 runs (92 atoms): 401 to 482 s each on 16 vCPUs (AMD EPYC, Intel Xeon)."]}